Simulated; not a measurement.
{"formula": "AgScI4", "space_group": "P2/m", "property": "effective masses", "method": {"name": "r²SCAN+rVV10 without spin–orbit coupling or phonons, as the bare bands' conductivity masses, averaged over each edge's carriers at 300 K", "program": "The DFT code and BoltzTraP2 26.3.1", "known_error": "In our tests against HSE06 with spin–orbit coupling, r²SCAN's mean masses were 8% off for the electrons of 12 semiconductors and 13% off for the holes of nine, which were mostly too light."}, "notes": ["The layers lie in the bc plane.", "A carrier's mass is the harmonic mean over directions.", "The distance to the next band is the least at one k-point, among the states within 0.1 eV of the edge.", "Spin–orbit coupling on its heavy atoms can change the masses markedly.", "Values are capped at 50 mₑ. A heavier mass is only rough, and the interpolation's noise can make it far too light.", "Coordinates of k are in the reciprocal axes of the conventional cell.", "The remaining notes are on the crystal's structure and ground state.", "r²SCAN+rVV10 puts Cu's and Ag's filled d levels too high, so such a compound's gap is typically 1 to 2 eV too narrow, and can close."], "values": {"electron_mass_mₑ": 1.3, "electron_masses_by_direction_mₑ": {"along b": 0.44, "at 3° from the normal to the bc plane": 46, "at 3° from c": "over 50"}, "electron_mass_within_layers_mₑ": 0.87, "electron_density_of_states_mass_mₑ": 5.3, "effective_density_of_conduction_states_at_300_K_per_cm3": 3.1e+20, "conduction_bottom_at": "Γ", "distance_to_the_next_conduction_band_eV": 0.59, "hole_mass_mₑ": 0.79, "hole_masses_by_direction_mₑ": {"along b": 0.37, "at 9° from the normal to the ab plane": 1.3, "at 9° from a": 3.0}, "hole_mass_within_layers_mₑ": 0.58, "hole_density_of_states_mass_mₑ": 1.0, "effective_density_of_valence_states_at_300_K_per_cm3": 2.6e+19, "valence_top_at": "zone-boundary point k = (0, 0, 0.5)", "distance_to_the_next_valence_band_eV": 0.52}, "structure": {"cell": {"a": 6.804, "b": 4.17, "c": 7.388, "beta": 90.92}, "sites": [["Ag", "1a", 0, 0, 0], ["Sc", "1f", 0, 0.5, 0.5], ["I", "2m", 0.253, 0, 0.6533], ["I", "2n", 0.242, 0.5, 0.1849]], "relaxed_in": "r²SCAN+rVV10", "starting_structure": "a calculated one from the Alexandria database"}, "ground_state": {"method": "r²SCAN+rVV10", "program": "dft", "energy_above_hull_meV_per_atom": 30, "magnetic_order": "none"}, "notes_on_the_results": {"notes": ["The conduction band comes within 0.02 eV of its bottom at the zone-boundary point k = (0, 0, 0.5) too.", "Electrons, whose edge lies at Γ: 0.44 mₑ along b, 46.1 at 3° from the normal to the bc plane and 690 at 3° from c, with a harmonic mean of 1.30. Within the layers the mass runs from 0.44 mₑ along b to 670 along c, with a harmonic mean of 0.87. Their band comes within 0.02 eV of that edge at the zone-boundary point k = (0, 0, 0.5), where the gap counts as direct. Their density-of-states mass, with all bands and valleys, is 5.34 mₑ. At the edge's own wavevector, the next band lies 0.71 eV higher. Among the states within 0.1 eV of the edge, that vertical distance falls to about 0.59 eV."]}, "run_times": {"this_property": ["r²SCAN+rVV10 single point with band energies, 2 runs (6 atoms, 48 k-points): 13 s (bands at 44 k-points) and 21 s (bands at 72 k-points) on 4 vCPUs (Intel Xeon).", "r²SCAN+rVV10 single point with band energies, 4 runs (6 atoms, 48 k-points): from 10 s to 14 s (both of those: bands at 320 k-points) on 16 vCPUs (Intel Xeon), summing to 48 s.", "BoltzTraP2, band interpolation and Boltzmann transport (6 atoms, 3 bands, 616 irreducible k-points): 31 s on 4 vCPUs (Intel Xeon).", "Together these used 17 vCPU-minutes."]}}